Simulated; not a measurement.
{"formula": "Li6Ce4F19", "space_group": "I23", "property": "magnetic ground state among collinear orders", "method": {"name": "r²SCAN+U (U = 1 eV on Ce)", "program": "dft", "known_error": "On oxides and halides of Ce and uranium we have tested it on only two measured magnets, which are too few to give its error."}, "notes": ["The moments are spins alone, and a site's is that within a sphere whose radius is about 0.4 of its atom's shortest bond.", "The polarisation is averaged over about 0.1 eV."], "caution": "Some of these results are doubtful; see the notes after them.", "structure": {"cell": {"a": 8.63}, "sites": [["Li", "12e", 0.1632, 0.5, 0], ["Ce", "8c", 0.1719, 0.1719, 0.1719], ["F", "2a", 0, 0, 0], ["F", "12d", 0.3145, 0, 0], ["F", "24f", 0.0563, 0.2895, 0.6879]], "relaxed_in": "r²SCAN+U (U = 1 eV on Ce)", "starting_structure": "a calculated one from the Alexandria database"}, "values": {"magnetic_order": "ferromagnetic", "kind_of_order_is_decided_in_this_method": false, "net_moment_μB_per_formula_unit": 3.0, "magnetisation_T": 0.11, "site_moments_μB": {"Ce": 0.72}, "spin_polarisation_at_fermi_level_percent": 100, "whole_band_gap_of_the_insulating_spin_eV": 5.39, "list_of_orders": [{"order": "parallel spins", "energy_meV_per_magnetic_atom": 0}, {"order": "spins opposed in half of the Ce–Ce pairs at 4.19 Å, 1/3 at 4.72 Å and half at 7.47 Å", "energy_meV_per_magnetic_atom": 0.3}, {"order": "spins opposed in half of the Ce–Ce pairs at 4.19 Å, half at 4.72 Å and none at 7.47 Å", "energy_meV_per_magnetic_atom": 0.5}, {"order": "spins opposed in half of the Ce–Ce pairs at 4.19 Å, half at 4.72 Å and all at 7.47 Å", "energy_meV_per_magnetic_atom": 0.5}, {"order": "spins opposed in none of the Ce–Ce pairs at 4.19 Å, all at 4.72 Å and all at 7.47 Å", "energy_meV_per_magnetic_atom": 0.8}]}, "ground_state": {"method": "r²SCAN+U", "program": "dft", "energy_above_hull_meV_per_atom": 3}, "notes_on_the_results": {"notes": ["By their coarse meshes of k-points, the list's energies can be several meV off.", "The magnetic order is undecided, since the lowest states are too close to rank with confidence. One of them has opposed spins and no net moment, and the values are for another. The pairs that F bridges at over 140° are Ce–F–Ce at 4.72 Å (149°).", "This is the lowest state found from 11 collinear starts. The list's distances and energies, per Ce, are from rougher runs with fewer k-points, on the structure relaxed from parallel spins. With the full k-points, and relaxed only where that promised a gain, the best other state lies 0.4 meV per Ce higher. The list leaves out further states, from +0.8 up.", "An order of the f orbitals shifts atoms by up to 0.02 Å, which is averaged out in the structure that is given.", "The electrons with a U may settle in several states, and this is the lowest that a search found in this cell. The orbitals with a U have less symmetry than the starting structure, and the atoms were free to follow. The moment on Ce is the spin alone, without the orbital moment, which opposes the spin and is usually larger. A run that starts from free atoms' orbitals, with high parallel spins, ends instead in another metallic state. That lies 41 meV per atom above the lowest state that a search of the orbitals finds, with both on a starting guess that a learned potential had relaxed and DFT hadn't.", "The ground state's Fermi level lies less than 0.1 eV above a gap of about 3.1 eV, with 3 electrons between them for every 29 atoms, and less than 0.1 eV below a gap of about 1.5 eV, with 1 hole between them for every 29 atoms. A functional without exact exchange, or a high symmetry, can spread out a carrier that the real crystal traps. It is a half-metal, with its gap in the minority spin.", "The crystal comes out as a metal with its U, which suits insulators: a U favours moments, and an order of charges or orbitals that would open a gap can be missed."]}}